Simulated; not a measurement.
{"formula": "Al2SiO4F2", "space_group": "Pnma", "property": "electric field gradients and quadrupole couplings", "method": {"name": "r²SCAN", "program": "dft", "known_error": "In our tests on 74 crystals, 83 quadrupole couplings of various elements lay typically 10% from the measured ones, and within 25% four times in five, though small ones can be far off."}, "notes": ["The gradients are for atoms at rest. Vzz is the tensor's principal value of largest size. A coupling is the size of eQVzz/h, for the isotope's tabulated quadrupole moment Q (Stone, IAEA, INDC(NDS)-0833, 2021). A site's number counts its element's sites in the structure's order.", "The remaining notes are on the crystal's structure and ground state.", "The gap in r²SCAN is typically 20 to 30% too narrow, by our tests."], "caution": "Some of these results are doubtful; see the notes after them.", "structure": {"cell": {"a": 8.796, "b": 8.392, "c": 4.652}, "sites": [["Al", "8d", 0.1306, 0.0829, 0.0966], ["Si", "4c", 0.4402, 0.25, 0.8976], ["O", "4c", 0.0317, 0.25, 0.296], ["O", "4c", 0.2559, 0.25, 0.9578], ["O", "8d", 0.0108, 0.5922, 0.2107], ["F", "8d", 0.2476, 0.5569, 0.9023]], "relaxed_in": "r²SCAN", "starting_structure": "a measured one from the Crystallography Open Database"}, "values": {"sites": {"Al": {"Vzz_1e21_V_per_m2": -0.51, "asymmetry": 0.23, "Vzz_axis": "at 77° to its shortest bond (to F)", "isotope": "27Al", "quadrupole_coupling_size_MHz": 1.79, "highest_NQR_line_MHz": 0.532}, "Si": {"Vzz_1e21_V_per_m2": 0.66, "asymmetry": 0.97}, "O1": {"Vzz_1e21_V_per_m2": -7.67, "asymmetry": 0.84, "isotope": "17O", "quadrupole_coupling_size_MHz": 4.75, "highest_NQR_line_MHz": 1.29}, "O2": {"Vzz_1e21_V_per_m2": 7.51, "asymmetry": 0.87, "isotope": "17O", "quadrupole_coupling_size_MHz": 4.65, "highest_NQR_line_MHz": 1.26}, "O3": {"Vzz_1e21_V_per_m2": -7.04, "asymmetry": 0.95, "isotope": "17O", "quadrupole_coupling_size_MHz": 4.36, "highest_NQR_line_MHz": 1.16}, "F": {"Vzz_1e21_V_per_m2": 10.3, "asymmetry": 0.13}}}, "ground_state": {"method": "r²SCAN", "program": "dft", "energy_above_hull_meV_per_atom": 0, "magnetic_order": "none"}, "notes_on_the_results": {"notes": ["By Löwdin's projections, Al's p orbital along the axis of Vzz holds 0.40 electrons, and the two across it 0.38 each on average. These counts move charge from anions to cations, so they compare only between sites with like neighbours, and to about 0.03 electron. In our tests an imbalance of under 0.2 electron followed the gradient poorly.", "Where the asymmetry is near 1, Vzz's sign and axis say little."]}, "run_times": {"this_property": ["r²SCAN single point with electric field gradients (36 atoms, 108 k-points): 11 s on 16 vCPUs (AMD EPYC).", "r²SCAN single point (36 atoms, 108 k-points): 12 s on 16 vCPUs (AMD EPYC).", "Together these used 6.1 vCPU-minutes."]}}